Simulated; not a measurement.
{"title": "On bare α-Al₂O₃(0001), SiF₄ hands one F to one Al atom, while the rest of it bonds to an O atom", "sort": "barrier of a ligand's transfer to an oxide", "process": "A model of a step in thermal atomic layer etching. Materials and reagents are varied systematically, so this pair needn't be a known or workable etch.", "equation": "O* + SiF₄ → O–SiF₃* + F*", "notation": "A star marks what is bound to the surface. Each gas is the one written molecule, though some would condense or form dimers, as those of Al and Ga do strongly.", "surface": "bare α-Al₂O₃(0001). The reacting atom is one of the top Al atoms, chosen for its low coordination. It starts with 3 O as neighbours. Only paths that hand the ligand to that atom were searched.", "series": [{"series": "On oxides, SiF₄ hands one F to a metal atom, while the rest of it bonds to an O atom", "what_changes": "the surface", "here": "bare α-Al₂O₃(0001)"}, {"series": "On bare α-Al₂O₃(0001), a reagent hands one F to one Al atom, while the rest of it bonds to an O atom", "what_changes": "the reagent", "here": "SiF₄"}, {"series": "On bare α-Al₂O₃(0001), MF₄ hands one F to one Al atom, while the rest of it bonds to an O atom", "what_changes": "the central atom M", "here": "Si"}], "method": {"slab": "The slab was cut from the bulk crystal, with 4 Al–O₃–Al layers, of which the lowest is held. Its back is bare and relaxed. For this record DFT relaxed all but the 35 held atoms of the slab's 140 (Al₅₆O₈₄), in a periodic cell of 12.58 by 12.58 Å at 120° (1.37 nm²) that is 22.5 Å high.", "dft": "Plane-wave PAW DFT, with a cutoff of 570 eV (around which the plane waves fade out), the Γ point alone, Gaussian smearing of 0.02 eV and a dipole correction. Each gas is one molecule in a box, at the same cutoff. Structures were converged on r²SCAN+rVV10's own forces, to 0.03 eV/Å unless a doubt says otherwise, by our optimiser, in which a learned potential only chooses the next point. Each energy is then a single point with a search for lower electronic states, magnetic ones included. The values in HSE06-D3(BJ), rev-vdW-DF2, RPBE and ωB97M-V are such single points on r²SCAN+rVV10's structures, and not those methods' own minima or saddles. RPBE has no dispersion term, so can put a state that dispersion binds, as it does a large adsorbed molecule, far too high.", "search": "Paths were searched with the potential PET-MAD (PET-MAD-S 1.6, learned from r²SCAN without spin), with D3(BJ) added. From 32 choices of reacting atoms it relaxed 205 poses with the bonds half made, tried to climb from 26 of them to saddles, and drove the bonds from 20 other starts, and found 33 paths, repeats included. The choices were of these sorts: Si goes to a bridging O of the same Al atom; Si goes to a bridging O that isn't bonded to that Al atom. 3 of the lowest paths were then tried in the DFT run that was kept. The record gives one that runs downhill from the gas if there is one, and otherwise the lowest, preferring those without side reactions. Each saddle has a negative curvature in DFT, and was followed down on both sides. A lower path, or another reaction altogether, may exist. Any barrier between the gas and the path's start wasn't searched for in DFT.", "zero_point_terms": "They are harmonic, from the vibrations of 13 atoms at and around the reacting bonds, with all the others held.", "warnings": "The optimiser's points go through the program's interface for dynamics, which can warn of a trajectory's energy whenever the search jumps to an unrelated structure. A real change of electronic state at a given structure shows against its single point, and is then listed as a doubt."}, "known_errors": ["This sort of step hasn't been checked against measurements on surfaces.", "A search with twice the effort and another seed led DFT to a highest saddle or a product over 0.1 eV lower in 8 of 28 repeated cases (by up to 1.19 eV), and to another sort of outcome in 3. On bare oxides alone, it found a lower one in 4 of 7. A finer k-mesh changed 14 cases' energies by 0.003 eV on average (0.4% of their mean size), and by at most 0.01.", "Molecules and crystals passed our check of the changes between like cases, against measured or tabulated enthalpies, which include the vibrations that these energies lack. r²SCAN+rVV10's mean errors, with their shares of the enthalpies' mean size, were 0.17 eV (5%) for 19 sublimations of halides, 0.10 eV (9%) for 13 gaseous dimers and adducts, 0.31 eV (33%) for 9 gas reactions that each exchange two to four F for Cl (half of it from InF₃ alone) and 0.33 eV (35%) for 4 reactions that form gaseous acetylacetonates. In the first two groups its values mostly lie above the enthalpies. On r²SCAN+rVV10's structures the four shares were 4, 8, 50 and 52% in HSE06-D3(BJ); 11, 10, 39 and 46% in rev-vdW-DF2; 43, 42, 41 and 53% in RPBE; 4, 5, 35 and 24% in ωB97M-V.", "Energies are electronic ones, extrapolated to no smearing, with no zero-point, thermal or entropy terms and no spin–orbit coupling. They hold for this slab and coverage, and the slab's size wasn't varied for this case.", "Products in which the halogen has also taken the site of one of the surface's O weren't sought, so the series leave out the few that turned up. "], "doubts": ["Some of these results are doubtful; see the notes after them."], "reacting_bonds": {"site_and_mechanism": "Si goes to a bridging O that isn't bonded to that Al atom", "bonds_to_form": ["F144–Al139", "Si141–O116"], "bonds_to_break": ["Si141–F144"]}, "outcome": "One saddle was found on the path.", "values": [{"quantity": "barrier", "definition": "The energy of the saddle less that of the path's start.", "eV": {"r²SCAN+rVV10": 0.43, "HSE06-D3(BJ)": 0.43, "rev-vdW-DF2": 0.36, "RPBE": 0.34, "ωB97M-V": 0.42}, "agreement": "The slab's 4 methods with dispersion span 0.07 eV, or 16% of r²SCAN+rVV10's value.", "zero_point_term_to_add_eV": {"r²SCAN+rVV10": -0.01}}, {"quantity": "saddle's energy from the gas", "definition": "The energy of the saddle less that of the reactants apart. It's negative where the saddle lies below the gas's level.", "eV": {"r²SCAN+rVV10": -1.87, "HSE06-D3(BJ)": -1.77, "rev-vdW-DF2": -1.65, "RPBE": -0.86, "ωB97M-V": -1.84}, "agreement": "The slab's 4 methods with dispersion agree on the sign, and span 0.22 eV, or 12% of r²SCAN+rVV10's value. RPBE, without dispersion, has the same sign as r²SCAN+rVV10.", "zero_point_term_to_add_eV": {"r²SCAN+rVV10": 0.02}}, {"quantity": "reverse barrier", "definition": "The energy of the saddle less that of the path's end.", "eV": {"r²SCAN+rVV10": 1.42, "HSE06-D3(BJ)": 1.41, "rev-vdW-DF2": 1.37, "RPBE": 1.22, "ωB97M-V": 1.42}, "agreement": "The slab's 4 methods with dispersion span 0.05 eV, or 4% of r²SCAN+rVV10's value.", "zero_point_term_to_add_eV": {"r²SCAN+rVV10": 0.0}}, {"quantity": "adsorption energy", "definition": "The energy of the path's start less that of the reactants apart. It's negative where the gas binds. That state is a chemically bound adduct, with Si141–O130 formed. Only places near the reacting sites were searched.", "eV": {"r²SCAN+rVV10": -2.3, "HSE06-D3(BJ)": -2.2, "rev-vdW-DF2": -2.01, "RPBE": -1.2, "ωB97M-V": -2.25}, "agreement": "The slab's 4 methods with dispersion agree on the sign, and span 0.29 eV, or 13% of r²SCAN+rVV10's value. RPBE, without dispersion, has the same sign as r²SCAN+rVV10.", "zero_point_term_to_add_eV": {"r²SCAN+rVV10": 0.03}}, {"quantity": "reaction energy", "definition": "The energy of the path's end less that of the reactants apart. It's negative where the step releases energy. The product is the minimum in which this path ends, and may not be the lowest.", "eV": {"r²SCAN+rVV10": -3.29, "HSE06-D3(BJ)": -3.18, "rev-vdW-DF2": -3.02, "RPBE": -2.08, "ωB97M-V": -3.26}, "agreement": "The slab's 4 methods with dispersion agree on the sign, and span 0.27 eV, or 8% of r²SCAN+rVV10's value. RPBE, without dispersion, has the same sign as r²SCAN+rVV10.", "zero_point_term_to_add_eV": {"r²SCAN+rVV10": 0.01}}], "rate_constants": {"about": "log₁₀ of rates in s⁻¹ over one saddle at one site, by harmonic transition-state theory. Each takes its method's energies, and r²SCAN+rVV10's quantum vibrations of the atoms that the zero-point terms cover, with those under 50 cm⁻¹ raised to that. The spread is that of the methods with dispersion. It isn't the whole error, since tunnelling, other paths, anharmonic motion and the other atoms' entropy are left out. None is given where a barrier is too low for the theory, or from a molecule that the method binds by under 3kT. They haven't been checked against measurements, and aren't rates of growth or etching.", "tables": [{"of": "From the path's start over the saddle. The molecule can desorb instead, so this doesn't rank gases by how readily they react.", "rates": [{"celsius": 150, "log10_per_second": {"r²SCAN+rVV10": 7.7, "HSE06-D3(BJ)": 7.8, "rev-vdW-DF2": 8.6, "RPBE": 8.8, "ωB97M-V": 7.9}, "spread_in_decades": 0.9}, {"celsius": 250, "log10_per_second": {"r²SCAN+rVV10": 8.7, "HSE06-D3(BJ)": 8.8, "rev-vdW-DF2": 9.4, "RPBE": 9.6, "ωB97M-V": 8.9}, "spread_in_decades": 0.7}, {"celsius": 350, "log10_per_second": {"r²SCAN+rVV10": 9.4, "HSE06-D3(BJ)": 9.4, "rev-vdW-DF2": 10.0, "RPBE": 10.1, "ωB97M-V": 9.5}, "spread_in_decades": 0.6}]}, {"of": "Backwards from the path's end over the saddle.", "rates": [{"celsius": 150, "log10_per_second": {"r²SCAN+rVV10": -3.7, "HSE06-D3(BJ)": -3.7, "rev-vdW-DF2": -3.2, "RPBE": -1.3, "ωB97M-V": -3.8}, "spread_in_decades": 0.6}, {"celsius": 250, "log10_per_second": {"r²SCAN+rVV10": -0.5, "HSE06-D3(BJ)": -0.4, "rev-vdW-DF2": 0.0, "RPBE": 1.5, "ωB97M-V": -0.5}, "spread_in_decades": 0.5}, {"celsius": 350, "log10_per_second": {"r²SCAN+rVV10": 1.8, "HSE06-D3(BJ)": 1.8, "rev-vdW-DF2": 2.1, "RPBE": 3.4, "ωB97M-V": 1.7}, "spread_in_decades": 0.4}]}]}, "notes": ["A separate search over sites and conformers found no product of this equation alone that lies more than 0.05 eV below this path's.", "The first search's path had its top at -1.87 eV from the reactants apart in r²SCAN+rVV10, and a saddle at which none of the step's bonds was clearly changing. So the search was repeated from another seed. That gave a path whose saddles and end reach -0.67 eV, and whose reaction energy is -3.29 eV. It may have had no saddle, or a higher start. It was less sound or not clearly better, so this record gives the first. The first's reaction energy is -3.29 eV."], "states": {"about": "All of these are r²SCAN+rVV10's, unless a key names another method. An atom's number is its place in the cell, and a bonded neighbour is any atom within about 1.3 times the sum of the covalent radii, which at a saddle can be a mere contact. Energies count from the surface before the step, with any arriving gas far away. An imaginary wavenumber is from DFT's curvature along a direction that the optimiser's model gave, so its size is a lower limit. A slab's gap and edges are those of the whole thin slab at its k-points, surface states and underside included, so they aren't the material's own. Where a molecule has no bound empty level, its LUMO is a state of its box. The dipole is the whole cell's, and is positive where its positive end is on top.", "in_order": [{"state": "the surface before the step", "is": "a minimum", "bonded_neighbours_Å": {"O116": "Al137 1.69, Al112 1.80, Al102 1.89", "Al139": "O118 1.69, O130 1.69, O126 1.69"}, "bader_charges_e": {"O116": -1.71, "Al139": 2.55}, "gap_eV": {"r²SCAN+rVV10": 5.37, "HSE06-D3(BJ)": 6.18}, "band_edges_from_the_vacuum_eV": {"r²SCAN+rVV10": {"highest_filled": -6.65, "lowest_empty": -1.28}, "HSE06-D3(BJ)": {"highest_filled": -7.37, "lowest_empty": -1.19}}, "dipole_e_Å": 0.01}, {"state": "the arriving gas", "is": "a molecule of SiF₄", "lengths_Å": {"Si141–F144": 1.56}, "bonded_neighbours_Å": {"Si141": "F145 1.56, F143 1.56, F144 1.56, F142 1.56", "F144": "Si141 1.56"}, "bader_charges_e": {"Si141": 3.4, "F144": -0.85}, "homo_lumo_gap_eV": {"r²SCAN+rVV10": 10.54, "HSE06-D3(BJ)": 11.55}}, {"state": "the path's start", "is": "a minimum", "energy_eV": -2.3, "lengths_Å": {"F144–Al139": 1.76, "Si141–O116": 3.34, "Si141–F144": 1.89}, "bonded_neighbours_Å": {"O116": "Al137 1.70, Al112 1.80, Al102 1.89", "Al139": "O118 1.69, O126 1.69, O130 1.86, F144 1.76", "Si141": "F143 1.57, F145 1.57, F142 1.74, F144 1.89, O130 1.66", "F144": "Al139 1.76, Si141 1.89"}, "bader_charges_e": {"O116": -1.71, "Al139": 2.59, "Si141": 3.38, "F144": -0.88, "sum over the atoms from the gas": -0.1}, "gap_eV": {"r²SCAN+rVV10": 5.35, "HSE06-D3(BJ)": 6.21}, "dipole_e_Å": -0.28, "other_bonds_since_the_reactants": "O130–Si141 and Al136–F142 formed, and Al102–O130 parted"}, {"state": "the saddle", "is": "a saddle", "energy_eV": -1.87, "lengths_Å": {"F144–Al139": 1.66, "Si141–O116": 2.94, "Si141–F144": 3.01}, "angles_deg": {"Si141–F144–Al139": 74, "F144–Si141–O116": 84}, "imaginary_wavenumber_per_cm": 134, "bonded_neighbours_Å": {"O116": "Al137 1.70, Al112 1.80, Al102 1.87", "Al139": "F144 1.66, O118 1.72, O126 1.72, O130 1.92", "Si141": "F145 1.57, F143 1.57, F142 1.70, O130 1.65, O123 2.27", "F144": "Al139 1.66"}, "bader_charges_e": {"O116": -1.71, "Al139": 2.59, "Si141": 3.35, "F144": -0.88, "sum over the atoms from the gas": -0.14}, "gap_eV": {"r²SCAN+rVV10": 5.18, "HSE06-D3(BJ)": 6.07}, "dipole_e_Å": -0.56, "other_bonds_since_the_reactants": "O123–Si141, O130–Si141 and Al136–F142 formed, and Al102–O130 parted"}, {"state": "the path's end", "is": "a minimum", "energy_eV": -3.29, "lengths_Å": {"F144–Al139": 1.66, "Si141–O116": 1.78, "Si141–F144": 3.62}, "bonded_neighbours_Å": {"O116": "Si141 1.78, Al137 1.82, Al112 1.89, Al102 2.07", "Al139": "F144 1.66, O118 1.73, O126 1.75, O130 1.93", "Si141": "F143 1.59, F142 1.83, F145 1.85, O130 1.74, O116 1.78, O123 1.78, Al102 2.67", "F144": "Al139 1.66"}, "bader_charges_e": {"O116": -1.73, "Al139": 2.6, "Si141": 3.37, "F144": -0.88, "sum over the atoms from the gas": -0.15}, "gap_eV": {"r²SCAN+rVV10": 5.04, "HSE06-D3(BJ)": 5.93}, "dipole_e_Å": -0.62, "other_bonds_since_the_reactants": "Al102–Si141, O123–Si141, O130–Si141, Al136–F142 and Al137–F145 formed, and Al102–O130 parted"}]}, "structures": {"about": "Positions in Å of the reacting groups and the atoms that hold them, with the vacuum along +z. The minima and saddles are r²SCAN+rVV10's. The slab is periodic in its plane, so two bonded atoms may be printed a cell apart.", "the path's start": "Al102 6.18 3.66 11.30; Al112 7.22 6.18 11.75; O116 6.09 5.05 12.58; O118 10.57 3.56 12.62; O123 5.16 2.68 12.49; O126 8.73 5.76 12.59; O130 7.77 2.96 13.09; Al136 5.43 1.06 13.02; Al137 4.52 5.68 12.78; Al139 9.13 4.23 13.20; Si141 7.38 2.80 14.69; F142 6.08 1.64 14.64; F143 8.23 1.82 15.58; F144 8.77 4.06 14.92; F145 6.44 3.85 15.40", "the saddle": "Al102 6.23 3.68 11.28; Al112 7.22 6.20 11.73; O116 6.07 5.07 12.53; O118 10.53 3.57 12.60; O123 5.24 2.68 12.61; O126 8.72 5.73 12.53; O130 7.71 3.07 13.05; Al136 5.35 0.95 12.92; Al137 4.52 5.70 12.81; Al139 9.17 4.29 13.36; Si141 6.71 2.85 14.34; F142 5.72 1.49 14.64; F143 7.69 2.40 15.49; F144 9.13 4.50 15.00; F145 5.87 4.03 14.95", "the path's end": "Al102 6.25 3.65 11.07; Al112 7.24 6.19 11.75; O116 6.05 5.01 12.62; O118 10.51 3.56 12.54; O123 5.22 2.78 12.55; O126 8.72 5.72 12.59; O130 7.65 3.15 12.86; Al136 5.43 1.05 13.12; Al137 4.42 5.64 13.11; Al139 9.16 4.22 13.38; Si141 6.22 3.64 13.74; F142 5.89 2.07 14.61; F143 7.03 4.26 14.97; F144 9.56 4.26 14.99; F145 4.76 4.47 14.49"}, "notes_on_the_results": {"doubts": ["In the path's start a ligand has all but passed to the reacting atom, so the adsorption energy includes most of its transfer.", "At the saddle none of the step's own bonds is clearly forming or breaking: each is either well beyond a bond's length or little changed by the unstable mode, in which Si141 moves most. So it's either a very loose saddle or that of another motion on the way, such as a group's turning. Values that rest on it are this path's, and a better path may lie lower."]}, "run_times": ["search for a molecule's low forms with the learned potential OrbMol-v2 (5 atoms): 18 s on 8 vCPUs (AMD EPYC).", "search for the step's paths with the learned potential PET-MAD and D3(BJ), 2 runs (145 atoms): 4,690 to 5,011 s each on 16 vCPUs (AMD EPYC, Intel Xeon).", "r²SCAN+rVV10 relaxation, with the learned potential PET-MAD choosing the steps, 8 runs (140 to 145 atoms): 45 to 118 s each on 16 vCPUs (AMD EPYC, Intel Xeon).", "r²SCAN+rVV10 single point, with a search for lower electronic states, 16 runs (140 to 145 atoms): 44 to 171 s each on 16 vCPUs (AMD EPYC, AMD EPYC 9755, Intel Xeon).", "r²SCAN+rVV10 relaxation of a molecule in the DFT code, with the learned potential PET-MAD choosing the steps (5 atoms): 31 s on 8 vCPUs (AMD EPYC).", "r²SCAN+rVV10 single point of a molecule in the DFT code, with a search for lower electronic states (5 atoms): 36 s on 8 vCPUs (Intel Xeon).", "r²SCAN+rVV10 search for saddles and their ends in the DFT code, with the learned potential PET-MAD choosing the steps, 3 runs (145 atoms): 608 to 969 s each on 16 vCPUs (Intel Xeon).", "search for the lowest product with the learned potential PET-MAD and D3(BJ) (145 atoms): 647 s on 16 vCPUs (AMD EPYC).", "rev-vdW-DF2 single point of a molecule in the DFT code, with a search for lower electronic states (5 atoms): 19 s on 8 vCPUs (Intel Xeon).", "RPBE single point of a molecule in the DFT code, with a search for lower electronic states (5 atoms): 7 s on 8 vCPUs (AMD EPYC).", "HSE06-D3(BJ) single point of a molecule in the DFT code, with a search for lower electronic states (5 atoms): 25 s on 8 vCPUs (AMD EPYC).", "ωB97M-V single point of a molecule in the DFT code, with a search for lower electronic states (5 atoms): 38 s on 8 vCPUs (AMD EPYC).", "rev-vdW-DF2 single point, with a search for lower electronic states, 2 runs (140 to 145 atoms): 47 to 66 s each on 16 vCPUs (Intel Xeon).", "RPBE single point, with a search for lower electronic states, 2 runs (140 to 145 atoms): 20 to 22 s each on 16 vCPUs (AMD EPYC).", "HSE06-D3(BJ) single point, with a search for lower electronic states (140 atoms): 12 s on one H200.", "ωB97M-V single point, with a search for lower electronic states (140 atoms): 18 s on one H200.", "rev-vdW-DF2 single points on 3 structures in the DFT code, with a search for lower electronic states (145 atoms): 107 s on 16 vCPUs (AMD EPYC).", "RPBE single points on 3 structures in the DFT code, with a search for lower electronic states (145 atoms): 159 s on 16 vCPUs (AMD EPYC).", "HSE06-D3(BJ) single points on 3 structures in the DFT code, with a search for lower electronic states (145 atoms): 673 s on 16 vCPUs (AMD EPYC).", "ωB97M-V single points on 3 structures in the DFT code, with a search for lower electronic states (145 atoms): 2,137 s on 16 vCPUs (AMD EPYC).", "r²SCAN+rVV10 force constants by finite differences in the DFT code, 10 runs (140 to 145 atoms): 425 to 1,566 s each on 16 vCPUs (AMD EPYC, AMD EPYC 9R45, Intel Xeon).", "r²SCAN+rVV10 force constants by finite differences in the DFT code (5 atoms): 88 s on 8 vCPUs (AMD EPYC).", "rev-vdW-DF2 single points on 4 structures in the DFT code, with a search for lower electronic states (145 atoms): 173 s on 16 vCPUs (AMD EPYC 9R45).", "RPBE single points on 4 structures in the DFT code, with a search for lower electronic states (145 atoms): 107 s on 16 vCPUs (AMD EPYC).", "HSE06-D3(BJ) single points on 4 structures in the DFT code, with a search for lower electronic states (145 atoms): 50 s on one H100.", "ωB97M-V single points on 4 structures in the DFT code, with a search for lower electronic states (145 atoms): 83 s on one H100.", "HSE06-D3(BJ) single point, with a search for lower electronic states (145 atoms): 13 s on one H100.", "ωB97M-V single point, with a search for lower electronic states (145 atoms): 22 s on one H100."]}